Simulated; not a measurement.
{"formula": "K2Na2Sm4Nb2O13", "space_group": "C2/c", "property": "electric field gradients and quadrupole couplings", "method": {"name": "r²SCAN", "program": "our DFT code", "known_error": "In our tests on 74 crystals, 83 quadrupole couplings of various elements lay typically 10% from the measured ones, and within 25% four times in five, though small ones can be far off."}, "notes": ["The gradients are for atoms at rest. Vzz is the tensor's principal value of largest size. A coupling is the size of eQVzz/h, for the isotope's tabulated quadrupole moment Q (Stone, IAEA, INDC(NDS)-0833, 2021). A site's number counts its element's sites in the structure's order.", "Any hyperfine field from the 4f moments of Sm is left out.", "The remaining notes are on the crystal's structure and ground state.", "Sm is calculated as trivalent, with its 4f electrons held in the core, so their moment and levels are left out. Its PAW file is pslibrary's, regenerated with an added f projector that was set by agreement with VASP.", "Sm's empty 4f level may really lie below the conduction band, and narrow the gap.", "The gap in r²SCAN is usually too narrow, unless a real 4f level lies inside it."], "caution": "Some of these results are doubtful; see the notes after them.", "structure": {"cell": {"a": 24.155, "b": 5.67, "c": 11.223, "beta": 116.48}, "sites": [["K", "8f", 0.2492, 0.0527, 0.1329], ["Na", "8f", 0.159, 0.4627, 0.5232], ["Sm", "8f", 0.0632, 0.0461, 0.9503], ["Sm", "8f", 0.0631, 0.4627, 0.6727], ["Nb", "8f", 0.1515, 0.0337, 0.2833], ["O", "4e", 0, 0.7423, 0.25], ["O", "8f", 0.0011, 0.2514, 0.4759], ["O", "8f", 0.1019, 0.2304, 0.3411], ["O", "8f", 0.1308, 0.1917, 0.639], ["O", "8f", 0.1324, 0.2721, 0.1403], ["O", "8f", 0.1352, 0.2259, 0.8771], ["O", "8f", 0.2357, 0.0639, 0.3764]], "relaxed_in": "r²SCAN", "starting_structure": "a measured one from the Crystallography Open Database"}, "values": {"sites": {"K": {"Vzz_1e21_V_per_m2": 1.26, "asymmetry": 0.78, "isotope": "39K", "quadrupole_coupling_size_MHz": 1.84, "highest_NQR_line_MHz": 1.01}, "Na": {"Vzz_1e21_V_per_m2": 0.69, "asymmetry": 0.15, "Vzz_axis": "at 54° to its shortest bond (to O)", "isotope": "23Na", "quadrupole_coupling_size_MHz": 1.73, "highest_NQR_line_MHz": 0.866}, "Sm1": {"Vzz_1e21_V_per_m2": null}, "Sm2": {"Vzz_1e21_V_per_m2": null}, "Nb": {"Vzz_1e21_V_per_m2": 9.0, "asymmetry": 0.86, "isotope": "93Nb", "quadrupole_coupling_size_MHz": 69.7, "highest_NQR_line_MHz": 10.9}, "O1": {"Vzz_1e21_V_per_m2": 2.09, "asymmetry": 0.63, "isotope": "17O", "quadrupole_coupling_size_MHz": 1.3, "highest_NQR_line_MHz": 0.365}, "O2": {"Vzz_1e21_V_per_m2": 1.55, "asymmetry": 0.31, "isotope": "17O", "quadrupole_coupling_size_MHz": 0.958, "highest_NQR_line_MHz": 0.282}, "O3": {"Vzz_1e21_V_per_m2": -1.65, "asymmetry": 0.56, "isotope": "17O", "quadrupole_coupling_size_MHz": 1.02, "highest_NQR_line_MHz": 0.291}, "O4": {"Vzz_1e21_V_per_m2": -2.57, "asymmetry": 0.85, "isotope": "17O", "quadrupole_coupling_size_MHz": 1.59, "highest_NQR_line_MHz": 0.431}, "O5": {"Vzz_1e21_V_per_m2": 1.26, "asymmetry": 0.93, "isotope": "17O", "quadrupole_coupling_size_MHz": 0.783, "highest_NQR_line_MHz": 0.209}, "O6": {"Vzz_1e21_V_per_m2": -1.52, "asymmetry": 0.83, "isotope": "17O", "quadrupole_coupling_size_MHz": 0.938, "highest_NQR_line_MHz": 0.255}, "O7": {"Vzz_1e21_V_per_m2": 0.61, "asymmetry": 0.27, "isotope": "17O", "quadrupole_coupling_size_MHz": 0.379, "highest_NQR_line_MHz": 0.112}}}, "ground_state": {"method": "r²SCAN", "program": "our DFT code", "energy_above_hull_meV_per_atom": 0, "magnetic_order_without_4f_moments": "none"}, "notes_on_the_results": {"notes": ["In 10²¹ V/m², Vzz comes out as +9.93 (asymmetry 0.67) at Sm1 and +8.66 (asymmetry 0.90) at Sm2. That isn't given as a value, since the 4f electrons are frozen as a round shell, which leaves out their own gradient.", "Among the atoms of Na, Vzz lies along 2 different directions.", "Where the asymmetry is near 1, Vzz's sign and axis say little."]}, "run_times": {"this_property": ["Our DFT code, r²SCAN single point with electric field gradients (46 atoms, 64 k-points): 36 s on 16 vCPUs (Intel Xeon)."]}}